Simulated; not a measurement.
{"material": "amorphous SiO₂/largely crystalline HfO₂ with an oxide layer of Nb, at 10.9×10¹⁴ cations/cm²", "family": "thinner and thicker dipole layers between amorphous silica and largely crystalline hafnia", "design": {"dopant": "Nb", "codopant": null, "share": 50, "cations": 12}, "added_cations_1e14_per_cm2": {"Nb": 10.88}, "method": "Learned potentials made this structure. NEP89 quenched the two films, and PET-MAD relaxed them, and then, with every mass set to 25 u, melted the middle of the stack at 5000 K, held it at 3200 K for 4.5 ps, cooled it to 1400 K in 9 ps and then to 100 K, and relaxed it. r²SCAN at 500 eV (PAW, Γ point, dipole correction) then relaxed it for up to 12 steps, towards 0.12 eV/Å. Atoms tagged 0 stayed where the potentials put them, and those tagged 2 moved as one body. The undoped stacks' and crystalline oxides' values were calculated beforehand in the DFT code, with the same PAW files. A threshold shift is the vacuum step of a blank, which is the same stack with a layer of HfO₂, less this stack's. The blank's layer has as many cations as this one. What HSE06 adds to the blank is taken from a blank with eight. No cell was tested for whether bonds still join the silica to the hafnia.", "check_against_measurements": "At this dose the method failed its check. With La, Al and Y, mean shifts from the blank were 0.37 V off, where predicting no shift gives 0.29, though the three came out in the measured order. From the stack with no layer, which wasn't the check's zero, they were 0.20 V off. The measured values were interpolated or scaled from other doses, and the other elements and quantities are unchecked at this one. No measured shift was compared for Nb.", "limits": "There is no silicon channel, gate metal or fixed charge, and the layer was put at the interface by hand. The potentials have no explicit long-range electrostatics. PET-MAD's energies favour large dipoles more than r²SCAN's do, so it probably exaggerates differences between layers. The slab's free faces can set its gap. The melt's height is fixed by an assumed volume for each oxide, which the added thickness mostly repeats.", "note": "This is one small glass. Its step scatters from glass to glass by 0.6 to 1.2 V, depending on the layer, so only the mean of many is a prediction. A state's shares are as the DFT code divides it among the atoms, and another division would give other shares.", "zero_of_the_shifts": "The blank only adds HfO₂ to HfO₂, which should shift nothing, yet its vacuum step lies 0.41 ± 0.05 V from that of the stack with no layer, for an unknown cause. So the zero of these shifts is unsure by about that much, and those from the blank were mostly more negative than the measured ones.", "threshold_shift_of_all_cells_V": {"mean": -0.447, "standard_error": 0.063, "cells": 127, "mean_from_the_stack_with_no_layer": -0.03}, "r2SCAN": {"vacuum_step_hafnia_less_silica_eV": -1.276, "slab_gap_eV": 3.438, "highest_filled_state_shares": {"O": 0.96, "Si": 0.0, "Hf": 0.03, "Nb": 0.01}, "lowest_empty_state_shares": {"O": 0.3, "Si": 0.01, "Hf": 0.01, "Nb": 0.67}, "threshold_shift_V": -0.569, "largest_force_left_eV_per_angstrom": 0.094, "dopants": {"Nb": {"effective_coordination_number": 4.46, "oxygen_bond_angstrom": 1.902, "share_of_its_oxygens_on_Si": 0.36, "share_of_its_oxygens_on_Hf": 0.3}}, "Si_O_Si_bridges": 40, "oxygens_on_one_Si": 16, "O_O_bonds": 0}, "structure_from_the_learned_potentials": {"cell_angstrom": [10.5, 10.5, 31.0], "elements": "O O Si O O O O Si Si O O Si O O O Si O O Si Si Si O O Si O O O Si O O Si Si O O O O O Si Si O O O Si Si O O Si O O Si O O O O O O O O O Si O Si Si O O O O Si Si O O Si O Hf O Hf O Hf Hf O O Hf Hf O O O O Hf O O O O O O O Hf O Hf O Hf O Hf O O Hf O O Hf O O O Hf O Hf O O O O O Hf O O O Hf O O O O Hf Hf O Hf Hf Hf O O O Hf O O O O O Hf O O O Nb Nb Nb O O O Nb Nb O Nb O Nb Nb O O O Nb O O Nb O O Nb O O O O O Nb O O O O O O O O O O", "tags": "011101000101001110010010000011001100010010101110111010100001101011110111112211121121222211222112111112122111222222221111121112121221121222211222111111111111111111111111111111111111111111", "positions_angstrom": [[2.293, 9.936, 7.01], [7.441, 0.328, 10.134], [2.24, 0.776, 12.878], [2.882, 5.436, 10.665], [10.026, 10.475, 7.216], [7.406, 4.497, 12.284], [7.614, 9.796, 5.907], [3.198, 8.731, 6.416], [0.568, 2.601, 8.484], [3.647, 1.39, 12.354], [9.346, 1.275, 5.119], [4.405, 1.924, 11.038], [1.461, 1.271, 8.491], [9.196, 4.045, 5.25], [7.929, 4.479, 9.526], [7.048, 5.851, 9.43], [10.26, 3.977, 11.476], [6.15, 9.936, 8.062], [1.002, 10.329, 7.91], [10.237, 6.805, 16.44], [3.392, 6.002, 7.292], [3.493, 7.612, 7.569], [9.351, 6.208, 12.136], [0.441, 7.893, 5.616], [5.853, 1.203, 6.101], [0.282, 7.858, 7.257], [1.754, 5.787, 7.359], [6.083, 5.442, 6.558], [8.1, 7.028, 9.931], [4.844, 0.569, 10.246], [0.398, 6.431, 8.068], [9.341, 2.633, 6.039], [1.973, 5.025, 13.1], [3.467, 2.874, 10.148], [2.081, 8.043, 5.344], [0.166, 2.857, 6.941], [4.703, 9.292, 5.934], [2.916, 4.252, 9.539], [6.062, 10.117, 6.446], [10.09, 9.16, 5.035], [4.579, 4.836, 12.592], [6.029, 2.026, 8.561], [3.198, 5.653, 12.259], [9.2, 10.286, 5.81], [0.978, 9.468, 9.306], [1.42, 3.848, 9.058], [0.523, 9.677, 10.845], [9.614, 5.577, 7.472], [9.887, 0.305, 10.988], [5.883, 4.455, 11.716], [9.702, 2.45, 9.365], [6.267, 6.156, 8.001], [5.841, 5.548, 10.491], [4.55, 5.86, 6.091], [1.717, 10.095, 11.874], [10.116, 6.56, 5.104], [7.469, 5.895, 5.785], [5.995, 3.833, 6.562], [8.076, 2.392, 7.019], [6.118, 0.546, 9.249], [1.184, 2.006, 12.87], [9.087, 5.544, 5.895], [8.353, 0.334, 11.462], [3.85, 4.76, 8.262], [5.228, 8.811, 14.038], [3.403, 7.213, 12.735], [9.343, 3.658, 13.936], [4.013, 7.705, 14.178], [6.465, 2.39, 7.044], [8.28, 1.853, 12.125], [0.183, 6.463, 9.651], [9.552, 6.991, 10.733], [6.355, 4.709, 22.3], [8.121, 0.911, 21.847], [4.596, 0.579, 23.956], [8.088, 1.841, 25.535], [7.972, 9.984, 20.36], [1.072, 6.133, 21.802], [2.842, 3.343, 20.631], [6.334, 2.992, 25.964], [2.465, 0.276, 14.411], [8.061, 2.803, 17.957], [9.834, 4.426, 24.433], [9.856, 1.968, 22.027], [4.595, 5.829, 23.95], [9.841, 0.55, 25.909], [1.084, 0.584, 23.951], [4.59, 7.088, 25.532], [2.832, 1.954, 22.164], [9.697, 9.102, 18.464], [9.843, 8.242, 25.962], [8.091, 8.557, 24.149], [4.592, 8.556, 24.143], [6.352, 9.946, 22.318], [9.784, 5.921, 15.127], [4.588, 1.841, 25.535], [6.079, 2.494, 18.539], [4.454, 6.016, 21.787], [4.67, 9.631, 20.425], [6.21, 3.35, 20.626], [3.991, 5.962, 17.32], [1.085, 1.842, 25.534], [1.154, 9.955, 20.384], [1.085, 3.308, 24.142], [1.087, 7.092, 25.529], [2.874, 9.946, 22.297], [0.959, 0.078, 16.767], [10.067, 3.408, 20.446], [6.344, 0.551, 25.907], [4.588, 3.303, 24.14], [2.837, 5.799, 25.894], [9.84, 9.678, 24.436], [8.083, 5.834, 23.952], [2.836, 4.422, 24.43], [8.085, 3.307, 24.144], [1.079, 5.832, 23.949], [8.822, 0.984, 17.692], [2.854, 4.71, 22.299], [6.193, 7.274, 21.777], [9.922, 8.73, 20.495], [2.795, 7.299, 22.16], [2.838, 8.239, 25.96], [4.498, 2.036, 20.334], [4.584, 0.73, 21.87], [9.682, 4.712, 22.085], [6.338, 5.799, 25.908], [8.217, 7.458, 20.174], [6.338, 8.241, 25.965], [2.759, 8.692, 20.646], [6.343, 9.674, 24.438], [8.096, 0.584, 23.953], [1.093, 0.852, 21.854], [8.064, 6.068, 21.789], [6.336, 4.426, 24.434], [6.336, 1.95, 22.084], [9.835, 2.993, 25.962], [2.838, 0.55, 25.902], [8.089, 7.089, 25.536], [2.837, 2.99, 25.96], [1.206, 4.73, 20.37], [9.811, 9.945, 22.226], [1.09, 8.558, 24.138], [9.834, 5.8, 25.904], [2.841, 9.674, 24.435], [4.811, 3.576, 16.285], [6.513, 6.941, 16.76], [10.317, 8.331, 15.965], [6.478, 8.764, 20.563], [2.564, 10.01, 16.161], [0.81, 3.646, 13.758], [5.706, 2.86, 11.354], [6.766, 0.78, 14.181], [2.957, 8.339, 15.233], [5.666, 5.418, 16.073], [9.547, 9.966, 16.872], [8.095, 2.43, 20.246], [8.292, 2.012, 14.397], [1.396, 3.354, 15.338], [2.699, 6.839, 18.16], [8.407, 5.779, 13.761], [4.576, 4.583, 20.397], [1.117, 6.342, 17.179], [7.937, 9.685, 12.508], [4.386, 2.437, 17.65], [6.954, 4.984, 14.786], [10.228, 8.347, 11.269], [7.031, 9.399, 14.213], [6.102, 7.84, 19.001], [9.62, 3.761, 18.564], [8.826, 3.328, 10.798], [7.665, 7.427, 13.909], [1.089, 7.463, 20.129], [3.643, 6.938, 19.887], [7.841, 9.421, 15.882], [7.476, 5.098, 20.058], [7.42, 6.421, 18.42], [3.829, 0.712, 16.925], [7.723, 2.705, 15.975], [1.152, 2.18, 20.264], [3.042, 3.265, 18.497], [4.619, 6.36, 14.82], [9.497, 0.83, 14.931], [6.927, 4.726, 17.647], [2.777, 8.672, 17.906], [9.073, 6.6, 17.607], [9.846, 7.238, 22.001]]}, "structure_after_r2SCAN": {"cell_angstrom": [10.5, 10.5, 31.0], "elements": "O O Si O O O O Si Si O O Si O O O Si O O Si Si Si O O Si O O O Si O O Si Si O O O O O Si Si O O O Si Si O O Si O O Si O O O O O O O O O Si O Si Si O O O O Si Si O O Si O Hf O Hf O Hf Hf O O Hf Hf O O O O Hf O O O O O O O Hf O Hf O Hf O Hf O O Hf O O Hf O O O Hf O Hf O O O O O Hf O O O Hf O O O O Hf Hf O Hf Hf Hf O O O Hf O O O O O Hf O O O Nb Nb Nb O O O Nb Nb O Nb O Nb Nb O O O Nb O O Nb O O Nb O O O O O Nb O O O O O O O O O O", "tags": "011101000101001110010010000011001100010010101110111010100001101011110111112211121121222211222112111112122111222222221111121112121221121222211222111111111111111111111111111111111111111111", "positions_angstrom": [[2.293, 9.936, 7.01], [7.522, 0.342, 10.023], [2.211, 0.768, 12.78], [2.854, 5.378, 10.652], [10.026, 10.475, 7.216], [7.39, 4.467, 12.217], [7.614, 9.796, 5.907], [3.198, 8.731, 6.416], [0.568, 2.601, 8.484], [3.635, 1.404, 12.339], [9.346, 1.275, 5.119], [4.409, 1.906, 11.02], [1.461, 1.271, 8.491], [9.196, 4.045, 5.25], [7.944, 4.516, 9.49], [7.057, 5.879, 9.418], [10.272, 3.993, 11.441], [6.15, 9.936, 8.062], [1.002, 10.329, 7.91], [9.94, 6.806, 16.425], [3.392, 6.002, 7.292], [3.493, 7.612, 7.569], [9.329, 6.197, 12.096], [0.441, 7.893, 5.616], [5.853, 1.203, 6.101], [0.282, 7.858, 7.257], [1.754, 5.787, 7.359], [6.083, 5.442, 6.558], [8.099, 7.068, 9.91], [4.909, 0.546, 10.277], [0.398, 6.431, 8.068], [9.341, 2.633, 6.039], [1.96, 4.922, 13.112], [3.472, 2.819, 10.087], [2.081, 8.043, 5.344], [0.166, 2.857, 6.941], [4.703, 9.292, 5.934], [2.917, 4.216, 9.518], [6.062, 10.117, 6.446], [10.09, 9.16, 5.035], [4.561, 4.867, 12.554], [6.029, 2.026, 8.561], [3.131, 5.615, 12.242], [9.2, 10.286, 5.81], [0.987, 9.427, 9.267], [1.416, 3.843, 9.046], [0.555, 9.642, 10.804], [9.614, 5.577, 7.472], [9.936, 0.284, 10.949], [5.852, 4.469, 11.669], [9.699, 2.446, 9.352], [6.267, 6.156, 8.001], [5.846, 5.584, 10.473], [4.55, 5.86, 6.091], [1.785, 10.063, 11.773], [10.116, 6.56, 5.104], [7.469, 5.895, 5.785], [5.995, 3.833, 6.562], [8.076, 2.392, 7.019], [6.144, 0.548, 9.236], [1.126, 1.971, 12.708], [9.087, 5.544, 5.895], [8.392, 0.326, 11.371], [3.85, 4.76, 8.262], [4.994, 8.888, 13.802], [3.187, 7.208, 12.639], [9.292, 3.625, 13.908], [3.806, 7.782, 14.048], [6.465, 2.39, 7.044], [8.283, 1.842, 12.024], [0.181, 6.451, 9.648], [9.551, 6.999, 10.713], [5.67, 4.811, 22.075], [7.427, 0.975, 21.614], [3.901, 0.678, 23.726], [7.393, 1.94, 25.305], [7.26, 10.057, 20.109], [0.4, 6.219, 21.598], [2.175, 3.432, 20.381], [5.639, 3.091, 25.734], [2.29, 0.252, 14.308], [7.499, 2.76, 17.777], [9.139, 4.526, 24.203], [9.177, 2.044, 21.795], [3.9, 5.928, 23.721], [9.146, 0.65, 25.68], [0.389, 0.684, 23.722], [3.895, 7.188, 25.302], [2.17, 2.047, 21.92], [9.115, 9.142, 18.299], [9.148, 8.341, 25.732], [7.396, 8.656, 23.919], [3.897, 8.655, 23.914], [5.675, 10.035, 22.08], [9.542, 5.927, 15.099], [3.893, 1.94, 25.305], [5.441, 2.676, 18.306], [3.8, 6.082, 21.586], [4.004, 9.693, 20.175], [5.559, 3.443, 20.407], [3.866, 6.039, 17.127], [0.39, 1.941, 25.304], [0.487, 10.055, 20.159], [0.39, 3.408, 23.913], [0.392, 7.191, 25.299], [2.198, 10.032, 22.05], [0.602, 0.132, 16.614], [9.402, 3.487, 20.252], [5.649, 0.65, 25.677], [3.892, 3.402, 23.91], [2.142, 5.898, 25.665], [9.145, 9.778, 24.206], [7.388, 5.934, 23.722], [2.141, 4.521, 24.2], [7.39, 3.407, 23.915], [0.384, 5.931, 23.719], [8.359, 0.992, 17.496], [2.185, 4.793, 22.066], [5.514, 7.361, 21.504], [9.263, 8.798, 20.331], [2.159, 7.38, 21.925], [2.143, 8.338, 25.731], [3.845, 2.106, 20.091], [3.918, 0.815, 21.629], [8.998, 4.793, 21.893], [5.643, 5.898, 25.678], [7.603, 7.529, 19.965], [5.643, 8.34, 25.736], [2.066, 8.772, 20.409], [5.648, 9.774, 24.208], [7.401, 0.683, 23.724], [0.428, 0.95, 21.62], [7.403, 6.159, 21.585], [5.641, 4.525, 24.205], [5.661, 2.05, 21.866], [9.14, 3.092, 25.732], [2.143, 0.649, 25.673], [7.394, 7.188, 25.306], [2.142, 3.09, 25.73], [0.516, 4.801, 20.186], [9.114, 10.041, 22.004], [0.395, 8.658, 23.908], [9.139, 5.9, 25.675], [2.146, 9.774, 24.206], [4.371, 3.685, 15.962], [6.317, 6.983, 16.518], [10.029, 8.329, 15.942], [5.78, 8.831, 20.268], [2.232, 10.039, 16.079], [0.753, 3.545, 13.7], [5.681, 2.876, 11.329], [6.573, 0.79, 13.86], [2.77, 8.344, 15.168], [5.455, 5.372, 15.821], [9.188, 10.008, 16.707], [7.424, 2.458, 20.005], [8.064, 2.076, 14.241], [1.376, 3.128, 15.242], [2.502, 6.91, 17.836], [8.282, 5.814, 13.662], [3.927, 4.661, 20.181], [0.858, 6.315, 17.077], [7.927, 9.658, 12.37], [3.803, 2.626, 17.363], [6.782, 4.958, 14.591], [10.262, 8.328, 11.267], [6.819, 9.431, 13.963], [5.541, 7.856, 18.716], [9.032, 3.749, 18.339], [8.833, 3.357, 10.761], [7.464, 7.417, 13.698], [0.403, 7.573, 20.027], [3.002, 6.974, 19.66], [7.553, 9.436, 15.648], [6.9, 5.145, 19.86], [7.019, 6.492, 18.204], [3.427, 0.808, 16.807], [7.272, 2.672, 15.766], [0.488, 2.267, 20.031], [2.47, 3.449, 18.239], [4.473, 6.448, 14.646], [9.21, 0.87, 14.819], [6.53, 4.761, 17.428], [2.391, 8.795, 17.754], [8.783, 6.562, 17.581], [9.156, 7.32, 21.85]]}, "run_times": ["melt and quench of 2 cells with the learned potential PET-MAD, 64 runs (186 atoms): 3,165 to 6,610 s each on 4 vCPUs (AMD EPYC, Intel Xeon).", "r²SCAN relaxation, 128 runs (186 atoms): 113 to 1,153 s each on 16 vCPUs (AMD EPYC, Intel Xeon).", "HSE06 single point, 4 runs (186 atoms): 591 to 1,228 s each on 16 vCPUs (AMD EPYC, Intel Xeon)."]}